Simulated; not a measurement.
{"fragment": "cyclo[CH2CH2CH2CHCH]", "formula": "C5H8", "face": "NiAl(100)", "about": "Part of a network of reactions for the thermal atomic layer deposition of NiAl on itself. The slab was cut from the crystal at rev-vdW-DF2's lattice (a = 2.881 Å), and is 8.6 Å thick, with its lowest 57% of atoms held and Al outermost. In rev-vdW-DF2 its surface energy is 26% above that of the lowest face that was tried, (110), at chemical potentials midway between those of the film's equilibria with its two neighbouring solids. In rev-vdW-DF2's tests of this slab with Cl, CO and an adatom, a finer k-mesh than the energies' moved an energy of adsorption by up to 0.02 eV (1.4%), a wider cell (where the site was the same) by 0.007 eV (0.4%), and more held layers by 0.03 eV (1.9%), where the percentages are of those energies' mean size.", "method": "Plane-wave PAW DFT. rev-vdW-DF2 made the structures and vibrations, from starts that learned potentials proposed, and r²SCAN+rVV10, optB88-vdW and RPBE are single points on those structures. optB88-vdW is close kin to rev-vdW-DF2, so their agreement shows little, and RPBE has no dispersion, so it binds large fragments too weakly. A star marks what is adsorbed. Each fragment is alone in its cell on a clean face, where a film that grows is crowded and rough. Energies are electronic, with no zero-point energy unless they say so. The slab is Al48Ni36, with its lowest 48 atoms held, in a cell of 1.00 nm² by 27.5 Å, with a dipole correction. Its k-mesh is 2×2 shifted for structures and 3×3 shifted for energies, which are extrapolated from a Gaussian smearing of 0.2 eV. Each energy had a search for lower electronic states. rev-vdW-DF2's also tested for a magnet, and the other methods have spin only where it found one. Free molecules and solids were relaxed in rev-vdW-DF2 too, in cells and meshes of their own, and each method has one cutoff for them and the slab. Atoms count as bonded within 1.22 times the sum of their covalent radii plus 0.1 Å, and hollows of different stacking aren't told apart. Wavenumbers are with the slab held still, so by the reduced mass the stretch of a bond to one of its atoms is too low, by up to about half where that atom is much the lighter.", "search": "The learned potential PET-MAD relaxed 112 starts, which were made by docking it at random sites. It then tried 96 changes to the lowest. Another learned potential relaxed 144 more starts. DFT relaxed 5 of the proposed structures.", "known_errors": ["Against 9 binding energies of H, O and small molecules on Ru, Rh and Ir, derived from measurements, the mean absolute error was 0.33 eV (29% of the mean size) in rev-vdW-DF2, 0.49 (43%) in r²SCAN+rVV10, 0.33 (29%) in optB88-vdW and 0.29 (25%) in RPBE. In rev-vdW-DF2, all of them were too strong. RPBE's error is mostly that of NH₃ and two alkanes, which it binds too weakly or not at all. In rev-vdW-DF2, 7 differences between them of over 0.2 eV (0.61 on average) were 25% off, and 100% had the right sign. So rev-vdW-DF2 missed our pass mark (0.2 eV and 25%, with differences under 50% off and 85% right in sign). Trends between faces are barely tested. No measured case had a halogen, a precursor or a large ligand, or was on Mo or a compound.", "A random 75 early fragments were searched again, about three times as hard and from another seed. In rev-vdW-DF2 that found a state over 0.1 eV lower (3% of a mean formation energy) in 6 of them, by at most 0.8 eV. The larger ones among them had had about 50 to 65 starts on PET-MAD, where later ones have 112."], "adsorption_energy_eV": {"reaction": "cyclo[CH2CH2CH2CHCH](g) → cyclo[CH2CH2CH2CHCH]*", "rev-vdW-DF2": -1.81, "r²SCAN+rVV10": -1.92, "optB88-vdW": -1.88, "RPBE": -0.85, "range": "1.07 eV, 66% of their mean size (0.11 eV without RPBE)", "signs": "agree"}, "formation_energy_eV": {"reaction": "5 CH4(g) → cyclo[CH2CH2CH2CHCH]* + 6 H2(g)", "rev-vdW-DF2": 3.0, "r²SCAN+rVV10": 3.5, "optB88-vdW": 2.92, "RPBE": 4.52, "range": "1.60 eV, 46% of their mean size (0.58 eV without RPBE)", "signs": "agree"}, "desorption": {"about": "Whole, by detailed balance with an ideal gas, assuming that every collision sticks with no barrier, on 15 sites a nm². It may react sooner. The adsorbate's atoms vibrate harmonically on a rigid slab, with imaginary modes and those under 50 cm⁻¹ raised to that, which understates the entropy of what is loosely bound.", "°C": [200, 300, 400], "rev-vdW-DF2_zero_point_change_on_adsorbing_eV": -0.03, "free_energy_of_adsorption_at_10_Pa_eV": {"rev-vdW-DF2": [-0.49, -0.22, 0.06], "r²SCAN+rVV10": [-0.61, -0.33, -0.06], "optB88-vdW": [-0.56, -0.29, -0.01], "RPBE": [0.46, 0.74, 1.01]}, "log10_rate_constant_per_s": {"rev-vdW-DF2": [-1.3, 2.1, 4.4], "r²SCAN+rVV10": [-2.5, 1.0, 3.5], "optB88-vdW": [-2.0, 1.4, 3.8], "RPBE": [8.9, 10.4, 11.5], "range": [11.4, 9.4, 8.0], "range_without_RPBE": [1.2, 1.1, 0.9]}}, "in_rev-vdW-DF2": {"bonded": "C to 1 Al (×2)", "bonds_to_the_slab_Å": {"C1–Al(s)": [2.02], "C3–Al(s)": [2.02]}, "own_bonds_Å": {"C1–C3": 1.58, "C3–C5": 1.54, "C5–C8": 1.53, "C1–C11": 1.54, "C8–C11": 1.53}, "bader_charge_e": -1.43, "bader_charges_e": {"C1": -0.62, "C3": -0.62, "C5": 0.03, "C8": 0.04, "C11": 0.03}, "work_function_eV": {"clean": 4.22, "with_it": 3.97}, "largest_move_of_a_slab_atom_Å": 0.17, "wavenumbers_cm-1": "54 91 129 181 206 266 396 479 571 662 807 820 858 895 906 930 980 995 1008 1012 1133 1142 1177 1224 1230 1253 1253 1269 1380 1387 1431 2614 2624 2897 2916 2926 2972 2974 2976", "poses_and_their_eV_above_it_on_the_structures_mesh": [["C to 1 Al (×2)", 0.0], ["C to 1 Al (×2)", 0.08]], "structure_Å": "C1 0.00 0.00 2.08; H2 0.94 -0.19 2.62; C3 -0.88 -1.32 2.07; H4 -0.34 -2.11 2.62; C5 -2.15 -0.95 2.85; H6 -2.97 -0.59 2.16; H7 -2.59 -1.81 3.39; C8 -1.77 0.23 3.75; H9 -2.63 0.80 4.12; H10 -1.21 -0.15 4.63; C11 -0.83 1.04 2.85; H12 -0.20 1.77 3.39; H13 -1.47 1.65 2.17; Al(s) 0.46 0.47 0.17; Al(s) -1.14 -1.92 0.16"}, "run_times": ["a search for a fragment's poses with the learned potential PET-MAD (97 atoms): 552 s on 16 vCPUs (AMD EPYC).", "relaxations with a learned potential, and not DFT (97 atoms): 19 s on one shared H100.", "rev-vdW-DF2 relaxation of a slab, 6 runs (84 to 97 atoms): 53 to 331 s each on 16 vCPUs (Intel Xeon).", "rev-vdW-DF2 single point on a slab, with a search for lower electronic states, 3 runs (84 to 97 atoms): 37 to 256 s each on 16 vCPUs (AMD EPYC, Intel Xeon).", "r²SCAN+rVV10 single point on a slab, with a search for lower electronic states, 2 runs (84 to 97 atoms): 130 to 147 s each on 16 vCPUs (AMD EPYC).", "optB88-vdW single point on a slab, with a search for lower electronic states, 2 runs (84 to 97 atoms): 47 to 73 s each on 16 vCPUs (AMD EPYC, Intel Xeon).", "RPBE single point on a slab, with a search for lower electronic states, 2 runs (84 to 97 atoms): 44 to 54 s each on 16 vCPUs (AMD EPYC, Intel Xeon).", "rev-vdW-DF2 force constants of an adsorbate by finite differences in the DFT code, 3 runs (97 atoms): 433 to 643 s each on 16 vCPUs (AMD EPYC, Intel Xeon)."]}